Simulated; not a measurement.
{"formula": "AuBrCl", "space_group": "P2_1/c", "property": "one free layer's structure and bands, and the energy to peel it off the crystal", "method": {"name": "r²SCAN+rVV10", "program": "dft", "known_error": "In our tests its exfoliation energies lay within the wide scatter of measurements for three crystals and 35% under the one measurement for a fourth, and of gapless layers only graphene has been compared, whose work function it put 0.3 eV too low."}, "notes": ["The layer's values leave out spin–orbit coupling.", "The shortest contact between the crystal's layers is Br–Br.", "The layer was relaxed with about 14 Å of vacuum between its images, keeping its symmetry, and wasn't tested for distortions or unstable vibrations. Its cell is converged to about 0.3% by its stress, with any steps made between relaxations in fixed cells.", "The space group and the ground state are the bulk crystal's, as are the sizes of the errors in the later notes, though their warnings about the method hold for the layer too."], "caution": "The crystal's structure or ground state is in some doubt; see the notes after the results.", "values": {"exfoliation_energy_meV_per_Å2": 17.7, "exfoliation_energy_meV_per_atom": 133, "layer_band_gap_eV": 0.0, "layer_work_function_eV": 5.85, "layer_magnetic_order": "none", "layer_thickness_between_outermost_nuclei_Å": 0.04, "layer_strain_when_freed_percent": {"least": 0.0, "greatest": 0.7}, "layer_spacing_in_the_crystal_Å": 3.38, "shortest_contact_between_layers_Å": 3.75}, "structure": {"free_layer": {"layer_group_in_its_standard_setting": "p2_1/b11", "cell": {"a": 6.64, "b": 13.702, "gamma": 90.0}, "columns": ["element", "x", "y", "height_Å"], "atoms": [["Au", 0.0746, 0.6308, -0.009], ["Au", 0.5746, 0.8692, -0.009], ["Au", 0.4254, 0.1308, 0.009], ["Au", 0.9254, 0.3692, 0.009], ["Br", 0.248, 0.9678, 0.0], ["Br", 0.252, 0.4678, 0.0], ["Br", 0.748, 0.5322, 0.0], ["Br", 0.752, 0.0322, 0.0], ["Cl", 0.3907, 0.7163, -0.018], ["Cl", 0.8907, 0.7837, -0.018], ["Cl", 0.1093, 0.2162, 0.018], ["Cl", 0.6093, 0.2838, 0.018]], "relaxed_in": "r²SCAN+rVV10"}, "bulk_crystal": {"cell": {"a": 3.837, "b": 13.601, "c": 6.639, "beta": 118.39}, "sites": [["Au", "4e", -0.0584, 0.1305, 0.4069], ["Br", "4e", 0.008, 0.0343, 0.7547], ["Cl", "4e", -0.1125, 0.2151, 0.0746]], "relaxed_in": "r²SCAN+rVV10", "starting_structure": "a calculated one from the Alexandria database"}}, "ground_state": {"method": "r²SCAN+rVV10", "program": "dft", "energy_above_hull_meV_per_atom": 38, "magnetic_order": "none"}, "notes_on_the_results": {"notes": ["The layer's bands touch or nearly do, so in this method any gap is under 0.05 eV.", "The remaining notes are on the crystal's structure and ground state.", "The crystal's relaxation moved far from the starting structure.", "In our runs, under 1% of the halogen-rich crystals that began from a measured structure were metals without moments. So the real crystal may distort, split its valences or take moments, and have a gap, though HSE06 seldom opened one in such a metal's own structure."]}, "run_times": {"this_property": ["r²SCAN+rVV10 single point, 13 runs (12 atoms): from 15 s (36 k-points, cell with vacuum) to 54 s (36 k-points, spin-polarised, cell with vacuum) on 16 vCPUs (Intel Xeon), summing to 8.1 min.", "r²SCAN+rVV10 relaxation in a fixed cell, 4 runs (12 atoms, 36 k-points, cell with vacuum): from 26 s (5 steps) to 2.2 min (10 steps) on 16 vCPUs (Intel Xeon), summing to 4.2 min.", "r²SCAN+rVV10 single point with band energies, 3 runs (12 atoms, 36 k-points, cell with vacuum): from 39 s (bands at 68 k-points) to 86 s (bands at 72 k-points) on 16 vCPUs (Intel Xeon), summing to 3.0 min.", "Together these used 4.1 vCPU-hours."]}}